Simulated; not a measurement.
{"step": "NH2* + NH* → NH3* + N*", "face": "Cu(111)", "about": "Part of a network of reactions for the thermal atomic layer deposition of Cu on itself. The slab was cut from the crystal at rev-vdW-DF2's lattice (a = 3.608 Å), and is 6.2 Å thick, with its lowest 50% of atoms held. In rev-vdW-DF2's tests of this slab with Cl, CO and an adatom, a finer k-mesh than the energies' moved an energy of adsorption by up to 0.02 eV (1.4%), a wider cell (where the site was the same) by 0.03 eV (2.2%), and more held layers by 0.04 eV (3.0%), where the percentages are of those energies' mean size.", "method": "Plane-wave PAW DFT in our DFT code. rev-vdW-DF2 made the structures and vibrations, from starts that learned potentials proposed, and r²SCAN+rVV10, optB88-vdW and RPBE are single points on those structures. optB88-vdW is close kin to rev-vdW-DF2, so their agreement shows little, and RPBE has no dispersion, so it binds large fragments too weakly. A star marks what is adsorbed. Each fragment is alone in its cell on a clean face, where a film that grows is crowded and rough. Energies are electronic, with no zero-point energy unless they say so. The slab is Cu64, with its lowest 32 atoms held, in a cell of 0.90 nm² by 22.5 Å, with a dipole correction. Its k-mesh is 2×2 shifted for structures and 4×4 shifted for energies, which are extrapolated from a Gaussian smearing of 0.2 eV. Each energy had a search for lower electronic states. rev-vdW-DF2's also tested for a magnet, and the other methods have spin only where it found one. Wavenumbers are with the slab held still, so by the reduced mass the stretch of a bond to one of its atoms is too low, by up to about half where that atom is much the lighter. Reactants and products are each at their lowest found, and apart, from runs that aren't among those timed here. Atoms count as bonded within 1.22 times the sum of their covalent radii plus 0.1 Å, and hollows of different stacking aren't told apart.", "search": "The learned potential PET-MAD began 18 scans and 40 guesses with the bonds half made, and refined the lowest, which it also tried at 24 other places. Another learned potential climbed from 32 copies of the lowest tops. DFT tried 2 of the lowest paths, and a lower one may exist. Moves between sites and conformers are taken to be faster than the step. One calculator jumped between all these structures, which is the likely cause of any warning on its trajectory's energy.", "known_errors": ["Against 15 barriers of small molecules on Ru, Rh, Ir and NiAl, derived from measurements (three are those of functionals that match molecular beams, one of them RPBE), the mean absolute error was 0.41 eV (46% of the mean size) in rev-vdW-DF2, 0.50 (55%) in r²SCAN+rVV10, 0.35 (39%) in optB88-vdW and 0.16 (18%) in RPBE. On average rev-vdW-DF2 put the 7 from the gas 0.56 eV (77%) too low, the 5 splittings on the surface 0.29 eV (31%) too low and the 3 recombinations 0.28 eV (22%) too high. In rev-vdW-DF2, 29 differences between them of over 0.2 eV (0.87 on average) were 58% off, and 86% had the right sign. So rev-vdW-DF2 missed our pass mark (0.2 eV and 25%, with differences under 50% off and 85% right in sign). RPBE met it. Trends between faces are barely tested. No measured case had a halogen, a precursor or a large ligand, or was on Mo or a silicide.", "A random 162 steps were searched again on PET-MAD alone, about three times as hard and from another seed. In rev-vdW-DF2 its top was over 0.1 eV lower (about 14% of a typical barrier) in 24, and that much higher in 11. Only 10 of the lower ones were converged saddles that lead to the products, and those were at most 0.5 eV lower.", "As a test of the program alone, VASP made r²SCAN+rVV10 single points on the same structures for 1099 steps of smaller fragments without spin. Its barriers differed from our DFT code's by a mean 0.004 eV (0.6% of their mean size), and by at most 0.03."], "outcome": "The top is a saddle that was converged on DFT's forces, with a negative curvature along its mode. DFT relaxations from its two sides gave the structures before and after it. Those could stop at 0.05 eV/Å, so either may be a shelf and no true minimum.", "top_above_the_reactants_eV": {"rev-vdW-DF2": 1.13, "r²SCAN+rVV10": 1.29, "optB88-vdW": 1.14, "RPBE": 1.05, "range": "0.24 eV, 21% of their mean size (0.16 eV without RPBE)"}, "reaction_energy_eV": {"rev-vdW-DF2": 0.7, "r²SCAN+rVV10": 0.82, "optB88-vdW": 0.7, "RPBE": 0.56, "range": "0.26 eV, 37% of their mean size (0.12 eV without RPBE)", "signs": "agree"}, "rates": {"about": "By transition-state theory, at kT/h over the highest in free energy of the top and the two sides, with no tunnelling, diffusion or count of equivalent paths. Where two fragments meet, a constant is per site, and is to be multiplied by both coverages. The adsorbate's atoms vibrate harmonically on a rigid slab, with imaginary modes and those under 50 cm⁻¹ raised to that, which understates the entropy of what is loosely bound.", "°C": [200, 300, 400], "forward": {"rev-vdW-DF2_zero_point_change_to_the_top_eV": -0.13, "rev-vdW-DF2_prefactor_over_the_top_at_300_°C_per_s": "1.1e+13", "log10_rate_constant_per_s": {"rev-vdW-DF2": [2.4, 4.3, 5.6], "r²SCAN+rVV10": [0.7, 2.9, 4.4], "optB88-vdW": [2.2, 4.2, 5.5], "RPBE": [3.2, 4.9, 6.2], "range": [2.5, 2.0, 1.8], "range_without_RPBE": [1.7, 1.4, 1.2]}}, "backward": {"rev-vdW-DF2_zero_point_change_to_the_top_eV": -0.16, "rev-vdW-DF2_prefactor_over_the_top_at_300_°C_per_s": "5.7e+11", "log10_rate_constant_per_s": {"rev-vdW-DF2": [8.9, 9.4, 9.7], "r²SCAN+rVV10": [8.5, 9.1, 9.5], "optB88-vdW": [8.8, 9.3, 9.7], "RPBE": [8.2, 8.8, 9.3], "range": [0.7, 0.6, 0.4], "range_without_RPBE": [0.4, 0.3, 0.2]}}}, "in_rev-vdW-DF2": {"apart": {"NH2*": "N to 2 Cu", "NH*": "N to 3 Cu", "NH3*": "N to 1 Cu", "N*": "N to 3 Cu"}, "along_the_path": {"before": {"eV_against_the_top_on_the_structures_mesh": -1.06, "parting_N4–H5_Å": 1.02, "forming_N1–H5_Å": 4.14, "bonded": "N to 2 Cu; N to 3 Cu"}, "top": {"eV_against_the_top_on_the_structures_mesh": 0.0, "parting_N4–H5_Å": 1.2, "forming_N1–H5_Å": 1.45, "bonded": "N to 1 Cu; N to 3 Cu"}, "after": {"eV_against_the_top_on_the_structures_mesh": -0.65, "parting_N4–H5_Å": 2.2, "forming_N1–H5_Å": 1.03, "bonded": "N to 1 Cu; N to 3 Cu"}}, "at_the_top": {"bonds_to_the_slab_Å": {"N1–Cu(s)": [1.97], "N4–Cu(s)": [1.88, 1.89, 1.89]}, "own_bonds_Å": {"N1–H2": 1.03, "N1–H3": 1.03, "N4–H5": 1.2}, "bader_charge_e": -1.0, "bader_charges_e": {"N1": -1.06, "H2": 0.33, "H3": 0.33, "N4": -1.09, "H5": 0.48}, "work_function_eV": {"clean": 5.02, "with_it": 4.78}, "d_band_centre_of_the_bonded_atoms_when_clean_eV": -2.44, "largest_move_of_a_slab_atom_Å": 0.21, "wavenumbers_cm-1": "1082i 105 254 358 390 416 437 659 667 754 1223 1330 1508 3333 3424", "structure_Å": "N1 0.00 0.00 2.12; H2 -0.13 -0.87 2.64; H3 0.70 0.54 2.64; N4 -2.07 1.20 1.12; H5 -1.23 0.72 1.84; Cu(s) 0.41 -0.23 0.20; Cu(s) -0.85 2.10 -0.02; Cu(s) -3.49 2.02 0.20; Cu(s) -2.25 -0.31 -0.02"}}, "notes_on_the_results": {"doubts": ["The minimum just after the top lies 0.20 eV below the products apart, so the way back from there is that much higher."]}, "run_times": ["a search for a fragment's poses with the learned potential PET-MAD (67 atoms): 65 s on 16 vCPUs (Intel Xeon).", "a search for a step's saddles with the learned potential PET-MAD (69 atoms): 803 s on 16 vCPUs (AMD EPYC 9755).", "rev-vdW-DF2 search for a saddle and its ends in our DFT code, with the learned potential PET-MAD choosing the steps (69 atoms): 893 s on 16 vCPUs (AMD EPYC 9755).", "rev-vdW-DF2 relaxation of a slab in our DFT code (64 atoms): 33 s on 16 vCPUs (AMD EPYC).", "rev-vdW-DF2 single point on a slab in our DFT code, with a search for lower electronic states, 3 runs (64 to 69 atoms): 61 to 582 s each on 16 vCPUs (AMD EPYC, AMD EPYC 9755, Intel Xeon).", "r²SCAN+rVV10 single point on a slab in our DFT code, with a search for lower electronic states, 2 runs (64 to 69 atoms): 156 to 359 s each on 16 vCPUs (AMD EPYC, AMD EPYC 9755).", "optB88-vdW single point on a slab in our DFT code, with a search for lower electronic states, 2 runs (64 to 69 atoms): 51 to 127 s each on 16 vCPUs (AMD EPYC, AMD EPYC 9755).", "RPBE single point on a slab in our DFT code, with a search for lower electronic states, 2 runs (64 to 69 atoms): 42 to 92 s each on 16 vCPUs (AMD EPYC, AMD EPYC 9755).", "searches for saddles and their ends with a learned potential, and not DFT (69 atoms): 16 s on one shared H100.", "rev-vdW-DF2 force constants of an adsorbate by finite differences in our DFT code (69 atoms): 768 s on 16 vCPUs (AMD EPYC 9755)."]}